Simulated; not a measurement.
{"formula": "C12H8CdN2O3S2", "space_group": "P-1", "property": "effective masses", "method": {"name": "r²SCAN+rVV10 without spin–orbit coupling or phonons, as the bare bands' conductivity masses, averaged over each edge's carriers at 300 K", "program": "The DFT code and BoltzTraP2 26.3.1"}, "notes": ["A carrier's mass is the harmonic mean over directions.", "The distance to the next band is the least at one k-point, among the states within 0.1 eV of the edge.", "A density-of-states mass gives the effective density of states at 300 K, and can lie under the conductivity mass where a band isn't parabolic.", "Coordinates of k are in the reciprocal axes of the conventional cell.", "The remaining notes are on the crystal's structure and ground state.", "The gap in r²SCAN+rVV10 is typically 20 to 30% too narrow, by our tests."], "caution": "Some of these results are doubtful; see the notes after them.", "structure": {"cell": {"a": 6.395, "b": 9.17, "c": 10.5, "alpha": 76.35, "beta": 83.51, "gamma": 83.22}, "sites": [["N", "2i", 0.2252, 0.1801, 0.3911], ["N", "2i", 0.2383, 0.1159, 0.1491], ["H", "2i", 0.1823, 0.3307, 0.5114], ["H", "2i", 0.2013, 0.1357, 0.718], ["H", "2i", 0.2054, 0.1837, 0.9517], ["H", "2i", 0.2472, 0.919, 0.9164], ["H", "2i", 0.2602, 0.8618, 0.7064], ["H", "2i", 0.3105, 0.7059, 0.105], ["H", "2i", 0.3218, 0.6732, 0.5674], ["H", "2i", 0.3472, 0.6158, 0.3469], ["Cd", "2i", 0.1983, 0.3553, 0.1878], ["C", "2i", 0.2072, 0.2122, 0.5085], ["C", "2i", 0.2182, 0.1011, 0.6253], ["C", "2i", 0.2316, 0.0865, 0.0322], ["C", "2i", 0.2512, 0.952, 0.6184], ["C", "2i", 0.2555, 0.9394, 0.013], ["C", "2i", 0.2553, 0.0344, 0.3825], ["C", "2i", 0.2654, 0.0007, 0.2547], ["C", "2i", 0.2713, 0.9145, 0.4947], ["C", "2i", 0.2894, 0.8204, 0.1182], ["C", "2i", 0.2941, 0.8486, 0.2439], ["C", "2i", 0.3061, 0.7627, 0.4798], ["C", "2i", 0.3186, 0.731, 0.3589], ["O", "2i", 0.1755, 0.6678, 0.8937], ["O", "2i", 0.3355, 0.4111, 0.9735], ["O", "2i", 0.4847, 0.5656, 0.7718], ["S", "2i", 0.0912, 0.454, 0.7526], ["S", "2i", 0.2881, 0.5326, 0.8579]], "relaxed_in": "r²SCAN+rVV10", "starting_structure": "a measured one from the Crystallography Open Database"}, "values": {"electron_mass_mₑ": 3.1, "electron_masses_by_direction_mₑ": {"at 16° from c": 1.3, "at 10° from a": 5.5, "at 3° from the normal to the ac plane": 23}, "electron_density_of_states_mass_mₑ": 4.6, "effective_density_of_conduction_states_at_300_K_per_cm3": 2.5e+20, "conduction_bottom_at": "zone-boundary point k = (0.5, 0, 0)", "distance_to_the_next_conduction_band_eV": 0.07, "hole_mass_mₑ": 14, "hole_masses_by_direction_mₑ": {"at 23° from a": 7.6, "at 15° from [01−1]": 19, "at 10° from [1−1−1]": 29}, "hole_density_of_states_mass_mₑ": 11, "effective_density_of_valence_states_at_300_K_per_cm3": 8.8e+20, "valence_top_at": "near k = (−0.04, 0.54, 0.34)", "distance_to_the_next_valence_band_eV": 0.01}, "ground_state": {"method": "r²SCAN+rVV10", "program": "dft", "energy_above_hull_meV_per_atom": 218, "magnetic_order": "none"}, "notes_on_the_results": {"notes": ["HSE06 puts the valence top at zone-boundary point k = (0, 0, 0.5), so the holes' masses may differ from these."], "on_the_method": {"known_error": "We have no test on bands as narrow as its electrons' and holes', whose masses depend strongly on the functional, and whose real carriers often hop as small polarons."}}, "run_times": {"this_property": ["r²SCAN+rVV10 single point with band energies, 6 runs (56 atoms, 18 k-points): from 13 s (bands at 2 k-points) to 64 s (bands at 293 k-points) on 16 vCPUs (AMD EPYC), summing to 4.5 min.", "BoltzTraP2, band interpolation and Boltzmann transport (56 atoms, 9 bands, 574 irreducible k-points): 5 s on 4 vCPUs (Intel Xeon).", "Together these used 72 vCPU-minutes."]}}